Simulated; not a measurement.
{"property": "binding energies and charge levels of a defect pair", "host": "zinc-blende GaP", "formula": "GaP", "space_group": "F-43m", "defect": "Zn on a site of Ga next to a vacancy of P", "symbol": "Zn_Ga–v_P", "method": "The defects' values and the gaps are calculated by DFT, and not measured. The main ones are the hybrid HSE06's, with r²SCAN's beside them where those were obtained. The program is the DFT code, a plane-wave PAW code, at 420 eV, with one mean-value k-point in each supercell. In every functional the cell is held at r²SCAN's lattice, and the host's sites and the distances between them are r²SCAN's. At each charge r²SCAN relaxed many starts in the small cell (sites, bonds made or broken, spins and random moves), and the best of those in the main cell. HSE06 then relaxed the best few at the charges that might be stable, with further starts where a carrier might settle on one atom. In the main cell the lowest states' energies add r²SCAN's change from that k-point to a 2×2×2 mesh. Charged cells have Kumagai and Oba's correction (Phys. Rev. B 89, 195205), by our own code, with the static permittivity. Band edges are the perfect crystal's in the same functional, a hybrid's from a coarse mesh plus r²SCAN's change to a fine one, and they aren't shifted to the measured gap. As a check of the size, r²SCAN's lowest structures were relaxed again in the large cell. There is no spin–orbit coupling, dispersion term or vibrational energy. Each run's spin is collinear and fixed. Open shells with no net spin were tried only on dangling bonds in a covalent crystal, or where some moments had turned over by themselves. Holes on separate anions were mostly tried only with parallel spins, so their net spin is undecided.", "known_error": "Against 60 measured levels of pairs, most of them in Si and none a deep one in an oxide, this method's HSE06 missed by 0.09 eV on average and by at most 0.42, so close levels or spins may be in the wrong order, and 14 of the 60 came out metastable or at or beyond a band's edge. Against 18 measured binding energies HSE06 missed by 0.21 eV on average and by at most 0.74, nearly always binding too strongly. Other functionals' values weren't checked against measurements. Levels in wide-gap oxides and nitrides are probably less sure, since they move with the share of exact exchange. The large cell moved about 95% of r²SCAN's levels and bindings by 0.09 eV or less, though it tends to move a layered host's further. Searching 61 defects again, with three times the random moves, found a lower state in HSE06 for 5 of them, by 0.2 to 0.5 eV, and at 7 of 183 stable charges.", "definitions": "The two parts are nearest neighbours of their kinds of site, and an interstitial lies beside its partner or on an atom beside it. A binding energy is the separate parts' energy less the pair's, so it's positive where they attract. At a fixed charge the parts share it in the cheapest way that their counted states allow, which may leave a hole (h⁺) or an electron (e⁻) to the crystal. At a given Fermi level each has its own stable charge, and electrons come and go at that level. A neutral defect is the lowest of its neutral state and its charged ones with their carriers given to the crystal, at the band's edge or self-trapped. Each charge has the lowest sites, shape and spin that were found for it, so a level may join states on unlike sites. Levels are thermodynamic. Stable charges, structures and unlabelled values are HSE06's. A level at or just beyond an edge is of a localised state, and may lie inside the real gap, above all where HSE06's is too narrow. Another functional's values are for the same charges, from its own valence band, and may lie outside its own gap. They're left out where no such state was obtained in it, or its lowest isn't counted. A state isn't counted if a carrier has over 30% of its weight spread on the far half of the atoms, so shallow, hydrogen-like levels are missing, and such a donor or acceptor shows as charged across the gap. Nor is one in which the host breaks down at an extreme charge, by joining its anions with more holes than the parts bring or by further atoms leaving their sites, though most that have a milder charge's shape do count, as do most pairs with v_O at +2. Such states weren't searched in full. A state's energy is its cell's less the perfect cell's, with its electrons exchanged at the valence band's top and no reservoir for its atoms. Its nearest atoms are in Å from its middle. An atom's moment is the spin in its share of the cell, which can be a neighbour's dangling bond's. A small v is a vacancy.", "notes_with_values_in_HSE06_unless_they_name_another_method": ["Some of these results are doubtful; see the notes after them."], "band_gap_eV": {"HSE06": 2.24, "r2SCAN": 1.84}, "binding_energies": {"at_fixed_charge": [{"reaction": "Zn_Ga(-1) + v_P(+3) → Zn_Ga–v_P(+2)", "binding_eV": {"HSE06": 1.44, "r2SCAN": 1.38, "r2SCAN_in_the_large_cell": 1.36}}, {"reaction": "Zn_Ga(-1) + v_P(+1) → Zn_Ga–v_P(0)", "binding_eV": {"HSE06": 0.86, "r2SCAN": 0.8, "r2SCAN_in_the_large_cell": 0.81}}, {"reaction": "Zn_Ga(-1) + v_P(0) → Zn_Ga–v_P(-1)", "binding_eV": {"HSE06": 0.63, "r2SCAN": 0.58, "r2SCAN_in_the_large_cell": 0.59}}, {"reaction": "Zn_Ga(-1) + v_P(-1) → Zn_Ga–v_P(-2)", "binding_eV": {"HSE06": -0.08, "r2SCAN": -0.06, "r2SCAN_in_the_large_cell": -0.06}}], "by_fermi_level_in_HSE06": [{"fermi_level": "the valence band's top", "reaction": "Zn_Ga(-1) + v_P(+3) → Zn_Ga–v_P(+2)", "binding_eV": {"HSE06": 1.44}}, {"fermi_level": "mid-gap", "reaction": "Zn_Ga(-1) + v_P(+1) → Zn_Ga–v_P(0)", "binding_eV": {"HSE06": 0.86}}, {"fermi_level": "the conduction band's bottom", "reaction": "Zn_Ga(-1) + v_P(-3) → Zn_Ga–v_P(-2) + 2 e⁻", "binding_eV": {"HSE06": -0.4}}], "between_neutral_defects_in_HSE06": {"binding_eV": {"HSE06": 2.16}, "with_their_carriers_in_the_crystal": ["Zn_Ga(-1)"]}}, "stable_charges_in_HSE06": [2, 0, -1, -2], "charge_transition_levels": [{"transition": "(+2/0)", "above_valence_band_eV": {"HSE06": 0.46, "r2SCAN": 0.17, "r2SCAN_in_the_large_cell": 0.16}, "below_conduction_band_in_HSE06_eV": 1.78}, {"transition": "(0/-1)", "above_valence_band_eV": {"HSE06": 1.53, "r2SCAN": 1.2, "r2SCAN_in_the_large_cell": 1.2}, "below_conduction_band_in_HSE06_eV": 0.7}, {"transition": "(-1/-2)", "above_valence_band_eV": {"HSE06": 1.7, "r2SCAN": 1.41, "r2SCAN_in_the_large_cell": 1.41}, "below_conduction_band_in_HSE06_eV": 0.54}], "levels_of_metastable_charges_between": [{"transition": "(+2/+1)", "above_valence_band_eV": {"HSE06": 0.6, "r2SCAN": 0.26}, "below_conduction_band_in_HSE06_eV": 1.64}, {"transition": "(+1/0)", "above_valence_band_eV": {"HSE06": 0.32, "r2SCAN": 0.08}, "below_conduction_band_in_HSE06_eV": 1.92}], "parts_alone": {"Zn_Ga": {"stable_charges_in_HSE06": [-1], "charge_transition_levels": []}, "v_P": {"stable_charges_in_HSE06": [3, 1, -1, -3], "charge_transition_levels": [{"transition": "(+3/+1)", "above_valence_band_eV": {"HSE06": 0.17, "r2SCAN": -0.11, "r2SCAN_in_the_large_cell": -0.11}, "below_conduction_band_in_HSE06_eV": 2.07}, {"transition": "(+1/-1)", "above_valence_band_eV": {"HSE06": 1.15, "r2SCAN": 0.87, "r2SCAN_in_the_large_cell": 0.87}, "below_conduction_band_in_HSE06_eV": 1.09}, {"transition": "(-1/-3)", "above_valence_band_eV": {"HSE06": 2.08, "r2SCAN": 1.74, "r2SCAN_in_the_large_cell": 1.75}, "below_conduction_band_in_HSE06_eV": 0.16}], "levels_of_metastable_charges_between": [{"transition": "(+3/+2)", "above_valence_band_eV": {"HSE06": 0.25, "r2SCAN": -0.07, "r2SCAN_in_the_large_cell": -0.06}, "below_conduction_band_in_HSE06_eV": 1.98}, {"transition": "(+2/+1)", "above_valence_band_eV": {"HSE06": 0.09, "r2SCAN": -0.16, "r2SCAN_in_the_large_cell": -0.16}, "below_conduction_band_in_HSE06_eV": 2.15}, {"transition": "(+1/0)", "above_valence_band_eV": {"HSE06": 1.31, "r2SCAN": 0.98, "r2SCAN_in_the_large_cell": 0.97}, "below_conduction_band_in_HSE06_eV": 0.93}, {"transition": "(0/-1)", "above_valence_band_eV": {"HSE06": 1.0, "r2SCAN": 0.77, "r2SCAN_in_the_large_cell": 0.76}, "below_conduction_band_in_HSE06_eV": 1.24}, {"transition": "(-1/-2)", "above_valence_band_eV": {"HSE06": 2.12, "r2SCAN": 1.75, "r2SCAN_in_the_large_cell": 1.76}, "below_conduction_band_in_HSE06_eV": 0.12}, {"transition": "(-2/-3)", "above_valence_band_eV": {"HSE06": 2.04, "r2SCAN": 1.73, "r2SCAN_in_the_large_cell": 1.73}, "below_conduction_band_in_HSE06_eV": 0.2}]}}, "states": [{"method": "HSE06, with r²SCAN's change to the finer mesh in its energy", "charge": 2, "stable_for_fermi_levels_eV": [0.0, 0.46], "net_spin_μB": 0, "structure": "One Zn lies 0.45 Å from a 4-fold site of Ga, with 3 P at 2.29 Å. A 4-fold site of P is empty, 2.81 Å from the Zn.", "energy_eV": {"HSE06": 1223.082}, "of_which_Kumagai_Oba_correction_eV": 0.291, "nearest_atoms": ["Zn 0.81 -0.81 0.81", "P -0.86 -1.93 1.93", "P 1.93 -1.93 -0.86", "P 1.93 0.86 1.93", "Ga -2.47 -0.87 -2.47", "Ga -2.47 2.47 0.87", "Ga 0.87 2.47 -2.47"]}, {"method": "HSE06, with r²SCAN's change to the finer mesh in its energy", "charge": 1, "stable_for_fermi_levels_eV": null, "net_spin_μB": 1, "structure": "One Zn lies 0.35 Å from a 4-fold site of Ga, with 3 P at 2.30 Å. A 4-fold site of P is empty, 2.71 Å from the Zn. Its largest moments, in μB, are 0.21 on Ga, 0.21 on Ga and 0.20 on Ga.", "energy_eV": {"HSE06": 1223.684}, "of_which_Kumagai_Oba_correction_eV": 0.04}, {"method": "HSE06, with r²SCAN's change to the finer mesh in its energy", "charge": 0, "stable_for_fermi_levels_eV": [0.46, 1.53], "net_spin_μB": 0, "structure": "One Zn lies 0.32 Å from a 4-fold site of Ga, with 3 P at 2.30 to 2.31 Å. A 4-fold site of P is empty, 2.68 Å from the Zn.", "energy_eV": {"HSE06": 1224.004}, "of_which_Kumagai_Oba_correction_eV": 0, "nearest_atoms": ["Zn 0.78 -0.78 0.77", "Ga 0.31 1.86 -2.06", "Ga -1.86 -0.31 -2.06", "P 1.96 -1.96 -0.81", "P -0.80 -1.96 1.97", "P 1.96 0.80 1.97", "Ga -2.30 2.30 0.73"], "next_state_found": {"method": "HSE06, with r²SCAN's change to the finer mesh in its energy", "higher_by_eV": {"HSE06": 0.03}, "net_spin_μB": 0, "structure": "One Zn lies 0.32 Å from a 4-fold site of Ga, with 3 P at 2.30 to 2.31 Å. A 4-fold site of P is empty, 2.68 Å from the Zn."}}, {"method": "HSE06, with r²SCAN's change to the finer mesh in its energy", "charge": -1, "stable_for_fermi_levels_eV": [1.53, 1.7], "net_spin_μB": 1, "structure": "One Zn lies 0.31 Å from a 4-fold site of Ga, with 3 P at 2.31 Å. A 4-fold site of P is empty, 2.67 Å from the Zn. Of the host's other atoms, these have drawn together: Ga–Ga from 3.85 to 2.87 Å. Its largest moments, in μB, are 0.41 on Ga.", "energy_eV": {"HSE06": 1225.537}, "of_which_Kumagai_Oba_correction_eV": 0.159, "nearest_atoms": ["Zn -0.77 -0.77 -0.77", "Ga 1.78 2.09 -0.25", "Ga -0.25 2.09 1.78", "Ga 2.05 -0.53 2.05", "P 0.80 -1.97 -1.96", "P -1.96 -1.97 0.80", "P -1.96 0.81 -1.96"]}, {"method": "HSE06, with r²SCAN's change to the finer mesh in its energy", "charge": -2, "stable_for_fermi_levels_eV": [1.7, 2.24], "net_spin_μB": 0, "structure": "One Zn lies 0.34 Å from a 4-fold site of Ga, with 3 P at 2.31 Å. A 4-fold site of P is empty, 2.70 Å from the Zn. Of the host's other atoms, these have drawn together: Ga–Ga from 3.85 to 2.67 Å and Ga–Ga from 3.85 to 2.67 Å.", "energy_eV": {"HSE06": 1227.238}, "of_which_Kumagai_Oba_correction_eV": 0.516, "nearest_atoms": ["Zn -0.78 -0.78 -0.78", "Ga 1.72 1.71 0.21", "Ga -0.38 2.20 1.79", "Ga 2.20 -0.37 1.80", "P -1.96 -1.96 0.81", "P -1.96 0.83 -1.95", "P 0.83 -1.96 -1.94"], "next_state_found": {"method": "HSE06, with r²SCAN's change to the finer mesh in its energy", "higher_by_eV": {"HSE06": 0.07}, "net_spin_μB": 0, "structure": "One Zn lies 0.39 Å from a 4-fold site of Ga, with 3 P at 2.36 to 2.51 Å and 1 Ga at 2.86 Å. A 4-fold site of P is empty, 2.09 Å from the Zn. Of the host's other atoms, these have drawn together: Ga–Ga from 3.85 to 2.73 Å."}}, {"method": "HSE06, with r²SCAN's change to the finer mesh in its energy", "charge": -3, "stable_for_fermi_levels_eV": null, "net_spin_μB": 1, "structure": "One Zn lies 0.44 Å from a 4-fold site of Ga, with 3 P at 2.38 to 2.53 Å and 1 Ga at 2.76 Å. A 4-fold site of P is empty, 2.03 Å from the Zn. Of the host's other atoms, these have drawn together: Ga–Ga from 3.85 to 2.81 Å. Its largest moments, in μB, are 0.20 on Ga and 0.18 on Ga.", "energy_eV": {"HSE06": 1229.73}, "of_which_Kumagai_Oba_correction_eV": 1.072}, {"method": "HSE06, with r²SCAN's change to the finer mesh in its energy", "charge": -4, "stable_for_fermi_levels_eV": null, "net_spin_μB": 0, "structure": "One Zn lies between the sites, with 3 Ga at 2.53 to 2.57 Å and 3 P at 2.73 to 2.79 Å. A 4-fold site of P is empty, 1.14 Å from the Zn. A 4-fold site of Ga is empty, 1.22 Å from the Zn. The two empty sites are 2.36 Å apart.", "energy_eV": {"HSE06": 1232.293}, "of_which_Kumagai_Oba_correction_eV": 1.854}], "search": {"charges_tried": [-4, -3, -2, -1, 0, 1, 2, 3, 4], "r2SCAN_relaxations_in_the_small_cell": 396, "r2SCAN_relaxations_in_the_main_cell": 92, "HSE06_relaxations": 23}, "host_crystal": {"lattice": "relaxed in r²SCAN", "primitive_cell_Å": ["2.7255 -2.7255 0.0000", "-2.7255 0.0000 -2.7255", "2.7255 2.7255 0.0000"], "atoms_Å": ["Ga 0.0000 0.0000 0.0000", "P 1.3628 -1.3628 -1.3627"], "static_permittivity_in_r2SCAN_xx_yy_zz": [11.4, 11.4, 11.4], "supercells": {"small": {"atoms": 64, "nearest_image_Å": 10.9}, "main": {"atoms": 216, "nearest_image_Å": 16.4, "matrix": [[-3, -6, -3], [-3, 0, 3], [-3, 0, -3]], "k_point": [0.23, -0.23, -0.25]}, "large": {"atoms": 512, "nearest_image_Å": 21.8}}}, "notes_on_the_results": {"notes_with_values_in_HSE06_unless_they_name_another_method": ["v_P(-3) is metastable: in r²SCAN the same atoms are 0.50 eV lower as another defect, which isn't counted and wasn't itself searched. There: One Ga lies on a 4-fold site of P, with 3 Ga at 2.39 Å. A 4-fold site of Ga is empty, 2.23 Å from the Ga.", "In r²SCAN, at some Fermi levels, the atoms of v_P are lower as another defect of charge -3, which isn't counted. There: One Ga lies on a 4-fold site of P, with 3 Ga at 2.39 Å. A 4-fold site of Ga is empty, 2.23 Å from the Ga.", "The search of v_P(-3) was cut short, or few of its relaxations ended as this defect, so a lower state may be missing."]}, "run_times": ["search of many r²SCAN relaxations, four at a time, in the small cell, 14 runs (63 to 64 atoms): 727 to 1,432 s each on 16 vCPUs (AMD EPYC).", "r²SCAN relaxation, in the main cell, 94 runs: 4 to 17 s each on one H100.", "HSE06 band edges, in the primitive cell (2 atoms): 6 s on 32 vCPUs (AMD EPYC).", "r²SCAN band edges, in the primitive cell, 2 runs (2 atoms): 5 to 24 s each on 32 vCPUs (AMD EPYC).", "HSE06 relaxation, in the main cell, 24 runs: 10 to 63 s each on one H100.", "r²SCAN single point, in the main cell on 2×2×2 k-points, 26 runs: 7 to 13 s each on one H100.", "r²SCAN single point, in the main cell, 10 runs: 4 to 6 s each on one H100.", "r²SCAN relaxation, in the large cell, 5 runs: 11 to 25 s each on one H100."]}